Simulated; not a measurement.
{"formula": "Sc2TiZn6", "space_group": "P6/mmm", "property": "magnetic ground state among collinear orders", "method": {"name": "r²SCAN", "program": "dft", "known_error": "On metals with no moment on V to Ni or in an f shell in our tests, it told rightly whether a magnet has a net moment or is an antiferromagnet in 4 of 7, gave moments to 7 of 18 that have no magnetic order, and made weak magnets' moments several times too large. Its competing phases and elements may have used any of our builds. Put on one zero, their energies agreed within 0.13 meV per atom in nine of ten, but about one magnetic run in fifty ended in another state."}, "notes": ["The moments are spins alone, and a site's is that within a sphere whose radius is about 0.4 of its atom's shortest bond.", "The polarisation is averaged over about 0.1 eV.", "r²SCAN can give a metal moments that are too large, or that the real one lacks, and can choose the wrong order."], "caution": "Some of these results are doubtful; see the notes after them.", "structure": {"cell": {"a": 7.432, "c": 3.072}, "sites": [["Sc", "2c", "1/3", "2/3", 0], ["Ti", "1a", 0, 0, 0], ["Zn", "6k", 0.3297, 0, 0.5]], "relaxed_in": "r²SCAN", "starting_structure": "a calculated one from the Alexandria database"}, "values": {"magnetic_order": "ferromagnetic", "kind_of_order_is_decided_in_this_method": true, "net_moment_μB_per_formula_unit": 1.19, "magnetisation_T": 0.095, "site_moments_μB": {"Sc": 0.06, "Ti": 0.81}, "spin_polarisation_at_fermi_level_percent": 7, "list_of_orders": [{"order": "parallel spins", "energy_meV_per_magnetic_atom": 0}, {"order": "spins opposed in none of the Ti–Ti pairs at 3.08 Å and 1/3 at 7.42 Å", "energy_meV_per_magnetic_atom": 5.7}, {"order": "spins opposed in none of the Ti–Ti pairs at 3.08 Å and 2/3 at 7.42 Å", "energy_meV_per_magnetic_atom": 17.8}, {"order": "spins opposed in half of the Ti–Ti pairs at 3.08 Å and 2/3 at 7.42 Å", "energy_meV_per_magnetic_atom": 45}, {"order": "spins opposed in all of the Ti–Ti pairs at 3.08 Å and 2/3 at 7.42 Å (0.3 μB on Ti)", "energy_meV_per_magnetic_atom": 84}]}, "ground_state": {"method": "r²SCAN", "program": "dft", "energy_above_hull_meV_per_atom": 30}, "notes_on_the_results": {"notes": ["By their coarse meshes of k-points, the list's energies can be several meV off.", "This is the lowest state found from eight collinear starts. The list's distances and energies, per Ti, are from rougher runs with fewer k-points, on the structure relaxed from parallel spins. With the full k-points, and relaxed only where that promised a gain, the best other state of short period (spins opposed in none of the pairs at 3.08 Å and 2/3 at 7.42 Å) lies 16.4 meV per Ti higher. An order that turns over less often, as with two layers up and two down, or unevenly, as with one spin in four, lies closer to parallel spins, at +6.7 meV per Ti with the full k-points, but isn't counted as the best other state. The list leaves out further states, from +48 up."]}}